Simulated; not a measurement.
{"formula": "CuZn2GaSe4", "space_group": "I-42m", "property": "infrared spectrum", "method": {"name": "r²SCAN, from the harmonic vibrations at Γ and the Born charges", "program": "dft", "known_error": "In our tests of r²SCAN on 200 measured infrared and Raman lines of 41 crystals, half of the frequencies were within 1.6% and nine in ten within 7%, soft ones worst, but no intensity was compared with a measurement."}, "notes": ["By symmetry, the optical modes are 2A1 + 2B1, seen in Raman spectra alone; 4B2 + 6E, seen in both Raman and infrared spectra; and A2, seen in neither.", "The lines are at their harmonic, transverse frequencies. Stability away from Γ wasn't calculated. Only some are described one by one, mostly the strongest. Intensities are areas, averaged over directions and for a mole of the formula as it's written. A relative one has the largest as 100. Brackets give the direction of the field that is absorbed. Only the main shares of the kinetic energy are given. A line with no motion named may still stretch bonds.", "The remaining notes are on the crystal's structure and ground state.", "r²SCAN puts Cu's and Ag's filled d levels too high, so such a compound's gap is typically 0.6 to 1.1 eV too narrow, and can close."], "caution": "Some of these results are doubtful; see the notes after them.", "structure": {"cell": {"a": 5.64, "c": 11.201}, "sites": [["Cu", "2a", 0, 0, 0], ["Zn", "4d", 0, 0.5, 0.25], ["Ga", "2b", 0, 0, 0.5], ["Se", "8i", 0.2492, 0.2492, 0.1225]], "relaxed_in": "r²SCAN", "starting_structure": "a calculated one from the Materials Project"}, "values": {"infrared_active_lines": 10, "strongest_line_cm-1": 210, "its_intensity_km_per_mol": 366, "total_intensity_km_per_mol": 1287, "highest_polar_longitudinal_frequency_cm-1": 260, "lines": [{"frequency_cm-1": 68, "symmetry": "E (⊥ c)", "relative_intensity": 0, "raman_active": true, "kinetic_energy": "Se 37%, Cu 30%, Zn 29%"}, {"frequency_cm-1": 161, "symmetry": "E (⊥ c)", "relative_intensity": 12, "raman_active": true, "kinetic_energy": "Cu 47%, Zn 32%, Se 16%", "motion": "stretches Cu–Se"}, {"frequency_cm-1": 177, "symmetry": "B2 (∥ c)", "relative_intensity": 6, "raman_active": true, "kinetic_energy": "Cu 39%, Se 38%, Ga 15%", "motion": "stretches Cu–Se"}, {"frequency_cm-1": 203, "symmetry": "B2 (∥ c)", "relative_intensity": 80, "raman_active": true, "kinetic_energy": "Zn 67%, Se 31%"}, {"frequency_cm-1": 206, "symmetry": "E (⊥ c)", "relative_intensity": 24, "raman_active": true, "kinetic_energy": "Se 53%, Zn 40%"}, {"frequency_cm-1": 210, "symmetry": "E (⊥ c)", "relative_intensity": 100, "raman_active": true, "kinetic_energy": "Se 56%, Zn 43%"}, {"frequency_cm-1": 239, "symmetry": "E (⊥ c)", "relative_intensity": 92, "raman_active": true, "kinetic_energy": "Ga 54%, Se 46%", "motion": "stretches Ga–Se"}, {"frequency_cm-1": 242, "symmetry": "B2 (∥ c)", "relative_intensity": 36, "raman_active": true, "kinetic_energy": "Ga 50%, Se 50%", "motion": "stretches Ga–Se"}], "all_absorbing_lines_cm-1": [68, 87, 96, 161, 177, 203, 206, 210, 239, 242], "their_relative_intensities": [0, 1, 1, 12, 6, 80, 24, 100, 92, 36]}, "ground_state": {"method": "r²SCAN", "program": "dft", "energy_above_hull_meV_per_atom": 4, "magnetic_order": "none"}, "notes_on_the_results": {"notes": ["The second strongest line, at 239 cm⁻¹, is 92% as strong as the strongest, so a small error could make them change places.", "The Born charges, as means over directions and each element's atoms, are 0.86 for Cu, 2.08 for Zn, 2.65 for Ga and −1.92 for Se."]}, "run_times": {"this_property": ["r²SCAN DFPT Γ-point phonons, permittivity and Born charges with their ground state (8 atoms, 147 k-points, 256-point k-mesh for the field's response in a reduced basis): 5.0 min on 16 vCPUs (AMD EPYC).", "r²SCAN DFPT permittivity and Born charges with their ground state (8 atoms, 600 k-points, 1,152-point k-mesh for the field's response in a reduced basis): 11 min on 16 vCPUs (AMD EPYC).", "Together these used 4.3 vCPU-hours."]}}